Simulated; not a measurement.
{"molecule": "Ti(NEtMe)2", "what": "The cross section and rate for the ionisation of bis(ethylmethylamido)titanium by electrons, with its polarisability, in the gas", "formula": "C6H16N2Ti", "ligands": {"NEtMe": "ethylmethylamido"}, "about": "Each species is calculated as one molecule in vacuum, in its lowest form found. Molecules are chosen to fill series, and some have never been made.", "series": ["The ions of M(NEtMe)2, in the gas", "The ions of TiX2, in the gas", "The ions of Ti(NEtMe)ₙ, in the gas"], "method": {"structure": "The lowest form found of the neutral, a triplet, from starts that the learned potential OrbMol-v2 proposed. It was relaxed in ωB97X-D3(BJ), in PySCF.", "cross_section": "The binary-encounter-Bethe (BEB) model of Kim and Rudd (Phys. Rev. A 50, 3954), a formula with no fitted constant, on the binding and kinetic energies of Hartree–Fock orbitals from PySCF 2.15.1. Those are in def2-TZVP. The level with the largest share (98%) of the orbital that ωB97X-D3(BJ)'s ion lacks is moved to ωB97M-V's vertical ionisation energy, as is any that lies above that, and the others keep Hartree–Fock's energies, which are often too deep. The rates depend strongly on those levels, so they're rougher than the peak. It's the total over all the ions that a collision gives, but leaves out excitation followed by autoionisation. Orbitals of like energies are listed together. Atoms beyond Ne have that basis uncontracted, and SBKJC core potentials, after Huo and Kim (Chem. Phys. Lett. 319, 576). Ionisation from those cores is left out.", "on_G₀W₀'s_levels": "The same sum, on ωB97X-D3(BJ)'s orbitals in that basis, with their binding energies from PySCF's G₀W₀ (density-fitted, by analytic continuation), and with no level moved. Each estimates a band of the photoelectron spectrum, without spin–orbit coupling, though beyond about 20 eV a real band often breaks up into satellites. Levels that DFT puts deeper than 40 eV only keep DFT's energies, and are marked so. A level's make-up is Löwdin's, in the free atoms' orbitals. Each spin has levels of its own, which only roughly stand for the ion's multiplets.", "dipole_and_polarisability": "ωB97M-V without its VV10 term, in PySCF, with all electrons in x2c-TZVPPall and diffuse functions. The polarisability is the electronic part alone, from the dipole in small static fields."}, "checks_against_measurements": ["On 1 measured peak cross section of a transition metal's compound, BEB on Hartree–Fock's levels is off by 0.30 Å² (2.0%), but that is too few to judge. BEB on G₀W₀'s levels is off by 9.7%.", "The rates, and the cross sections away from the peak, aren't checked.", "On 23 measured first photoelectron bands of transition metals' compounds (mostly closed shells), G₀W₀ is off by a mean of 0.25 eV (2.6%) and at most 0.7 eV, which passes the limit of 5% that was set beforehand. Their deeper levels aren't checked.", "On 16 measured polarisabilities (of hydrides, halides, three metallocenes and OsO4), ωB97M-V is off by a mean of 0.31 Å³ (3.6%), which passes the limit of 6% that was set beforehand, as do its trends. It had no case like this one, so this counts as unchecked."], "vertical_ionisation_energy_eV": {"ωB97M-V": 5.72, "PBE0-D3(BJ)": 5.72, "r²SCAN-D4": 5.75, "B2GP-PLYP-D3(BJ)": 5.64}, "Hartree–Fock_orbitals_[binding_eV,kinetic_eV,electrons]": [[7.1, 46.7, 1, "moved to the ionisation energy"], [8.6, 38.8, 1], [8.8, 41.0, 2], [9.1, 41.7, 1], [10.7, 96.9, 1], [11.6, 45.0, 3], [11.8, 48.0, 1], [13.1, 30.1, 3], [13.2, 35.6, 3], [13.9, 31.0, 4], [14.6, 27.9, 2], [14.9, 31.4, 2], [15.3, 26.2, 2], [15.6, 31.2, 2], [16.2, 30.2, 2], [16.6, 30.2, 4], [16.9, 24.7, 2], [17.3, 26.3, 2], [21.3, 37.5, 4], [24.0, 37.5, 4], [27.1, 37.1, 4], [31.6, 46.1, 4], [46.5, 65.6, 2], [47.4, 63.6, 1], [50.2, 65.0, 3], [77.2, 36.9, 1], [80.0, 37.0, 1], [305.6, 436.0, 12], [421.7, 601.9, 4]], "BEB_cross_section_Å²": {"8 eV": 0.429, "10 eV": 1.12, "12 eV": 2.07, "15 eV": 4.24, "20 eV": 9.41, "30 eV": 17.1, "50 eV": 23.5, "70 eV": 25.0, "100 eV": 24.4, "200 eV": 19.4, "500 eV": 11.5, "1000 eV": 6.96}, "its_peak": {"eV": 75, "Å²": 25.0}, "BEB_rate_coefficient_for_Maxwellian_electrons_m³_per_s": {"kT = 2 eV": {"value": 1.5e-15, "with_the_methods'_highest_and_lowest_ionisation_energies": [1.5e-15, 1.6e-15]}, "kT = 3 eV": {"value": 7.6e-15, "with_the_methods'_highest_and_lowest_ionisation_energies": [7.6e-15, 7.8e-15]}, "kT = 5 eV": {"value": 3.8e-14, "with_the_methods'_highest_and_lowest_ionisation_energies": [3.8e-14, 3.9e-14]}, "kT = 10 eV": {"value": 1.8e-13, "with_the_methods'_highest_and_lowest_ionisation_energies": [1.8e-13, 1.8e-13]}}, "on_G₀W₀'s_levels": {"G₀W₀_levels_[binding_eV,kinetic_eV,electrons,make-up]": [[5.9, 50.1, 1, "51% Ti 3d, 42% Ti 4s"], [6.6, 97.9, 1, "95% Ti 3d"], [7.8, 41.7, 2, "72% N 2p"], [8.1, 44.8, 2, "60% N 2p"], [10.5, 47.9, 4, "45% N 2p, 21% C 2p"], [12.3, 38.3, 2, "62% C 2p, 20% H 1s"], [12.4, 30.3, 3, "51% C 2p, 44% H 1s"], [12.4, 32.4, 1, "51% C 2p, 40% H 1s"], [13.0, 31.8, 4, "56% C 2p, 34% H 1s"], [13.7, 28.8, 2, "59% C 2p, 35% H 1s"], [13.9, 31.7, 2, "55% C 2p, 28% H 1s"], [14.3, 26.8, 2, "60% C 2p, 33% H 1s"], [14.5, 32.0, 2, "57% C 2p"], [15.0, 30.3, 2, "56% C 2p, 23% H 1s"], [15.4, 31.3, 4, "53% C 2p, 21% N 2p"], [15.5, 25.0, 2, "58% C 2p, 25% H 1s"], [16.0, 26.6, 2, "56% C 2p, 26% H 1s"], [19.0, 38.5, 4, "31% H 1s, 29% C 2p"], [21.3, 38.6, 4, "38% C 2s, 32% H 1s"], [23.7, 38.2, 4, "52% C 2s, 26% H 1s"], [26.8, 46.7, 4, "38% N 2s, 31% C 2s"], [41.3, 64.3, 3, "98% Ti 3p", "DFT's"], [42.9, 64.5, 3, "98% Ti 3p", "DFT's"], [66.5, 36.5, 1, "97% Ti 3s", "DFT's"], [68.0, 36.7, 1, "97% Ti 3s", "DFT's"], [279.7, 435.5, 12, "99% C 1s", "DFT's"], [390.9, 601.4, 4, "100% N 1s", "DFT's"]], "BEB_cross_section_Å²": {"8 eV": 0.498, "10 eV": 1.68, "12 eV": 3.04, "15 eV": 5.99, "20 eV": 12.2, "30 eV": 20.8, "50 eV": 27.5, "70 eV": 28.9, "100 eV": 27.9, "200 eV": 22.0, "500 eV": 12.9, "1000 eV": 7.81}, "its_peak": {"eV": 72, "Å²": 28.9}, "BEB_rate_coefficient_for_Maxwellian_electrons_m³_per_s": {"kT = 2 eV": 2.1e-15, "kT = 3 eV": 1e-14, "kT = 5 eV": 5.1e-14, "kT = 10 eV": 2.2e-13}, "agreement": "Its first level, at 5.88 eV, is 3% above ωB97M-V's vertical ionisation energy. Its peak is 15% above that on Hartree–Fock's levels, and its rate at kT = 3 eV is 37% above theirs."}, "in_ωB97M-V": {"dipole_moment_D": 1.12, "mean_polarisability_Å³": 23.1}, "atoms_in_ωB97X-D3(BJ)_Å": "Ti 0.000 0.000 0.000; C -1.399 1.582 3.092; C -0.216 1.567 2.122; N 0.358 0.257 1.858; C 1.027 -0.352 2.981; H -1.092 1.245 4.094; H -2.197 0.908 2.740; H -1.816 2.597 3.194; H 0.561 2.280 2.468; H -0.572 1.995 1.149; H 1.810 0.313 3.401; H 0.337 -0.610 3.807; H 1.517 -1.283 2.661; C 1.716 -2.963 0.181; C 1.162 -2.662 -1.205; N 0.454 -1.404 -1.221; C -0.094 -1.063 -2.520; H 0.901 -3.015 0.922; H 2.255 -3.923 0.196; H 2.414 -2.171 0.499; H 1.992 -2.647 -1.941; H 0.489 -3.487 -1.523; H -0.622 -0.085 -2.478; H 0.685 -0.962 -3.302; H -0.839 -1.802 -2.879", "run_times": ["ωB97X-D3(BJ) relaxations of a neutral species, with its vibrations, and its single points in four functionals and with spin–orbit coupling, and its ions at that structure, its Hartree–Fock orbitals and its dipole in small fields, in PySCF (25 atoms): 3,339 s on 8 vCPUs (Intel Xeon).", "ωB97X-D3(BJ) single points of a neutral and its cation, with the neutral's Hartree–Fock orbitals and G0W0 levels, in PySCF (25 atoms): 749 s on 8 vCPUs (AMD EPYC)."]}